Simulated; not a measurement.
{"material": "amorphous SiO₂/largely crystalline HfO₂ with an oxide layer of Zr", "family": "dipole layers between amorphous silica and largely crystalline hafnia", "design": {"dopant": "Zr", "codopant": null, "share": 50}, "added_cations_1e14_per_cm2": {"Zr": 7.26}, "method": "Learned potentials made this structure. NEP89 quenched the two films, and PET-MAD relaxed them, and then, with every mass set to 25 u, melted the middle of the stack at 5000 K, held it at 3200 K for 4.5 ps, cooled it to 1400 K in 9 ps and then to 100 K, and relaxed it. r²SCAN at 500 eV (PAW, Γ point, dipole correction) then relaxed it for up to 12 steps, towards 0.12 eV/Å. Atoms tagged 0 stayed where the potentials put them, and those tagged 2 moved as one body. The undoped stacks' and crystalline oxides' values were calculated beforehand in the DFT code, with the same PAW files. A threshold shift is the vacuum step of a blank, which is the same stack with a layer of HfO₂, less this stack's.", "check_against_measurements": "This method missed its check: for six elements, differences between mean shifts were 0.32 V off, where 0.25 was allowed and predicting no change gives 0.44. That supports a large change's direction, and not its size. The other quantities are unchecked. No measured shift was compared for Zr.", "limits": "There is no silicon channel, gate metal or fixed charge, and the layer was put at the interface by hand. The potentials have no explicit long-range electrostatics. PET-MAD's energies favour large dipoles more than r²SCAN's do, so it probably exaggerates differences between layers. The slab's free faces can set its gap. The melt's height is fixed by an assumed volume for each oxide, which the added thickness mostly repeats.", "note": "This is one small glass. Its step scatters from glass to glass by 0.6 to 1.2 V, depending on the layer, so only the mean of many is a prediction. A state's shares are as the DFT code divides it among the atoms, and another division would give other shares.", "zero_of_the_shifts": "The blank only adds HfO₂ to HfO₂, which should shift nothing, yet its vacuum step lies 0.26 ± 0.05 V from that of the stack with no layer, for an unknown cause. So the zero of these shifts is unsure by about that much, and those from the blank were mostly more negative than the measured ones. This layer's mean shift is negative from the blank and positive from the stack with no layer, so the calculation doesn't show which way it moves a threshold.", "threshold_shift_of_all_cells_V": {"mean": -0.075, "standard_error": 0.065, "cells": 125, "mean_from_the_stack_with_no_layer": 0.199}, "r2SCAN": {"vacuum_step_hafnia_less_silica_eV": -1.331, "slab_gap_eV": 3.975, "highest_filled_state_shares": {"Si": 0.0, "O": 0.96, "Hf": 0.04, "Zr": 0.0}, "lowest_empty_state_shares": {"Si": 0.01, "O": 0.36, "Hf": 0.14, "Zr": 0.5}, "threshold_shift_V": -0.041, "largest_force_left_eV_per_angstrom": 0.081, "dopants": {"Zr": {"effective_coordination_number": 4.96, "oxygen_bond_angstrom": 2.06, "share_of_its_oxygens_on_Si": 0.22, "share_of_its_oxygens_on_Hf": 0.72}}, "Si_O_Si_bridges": 43, "oxygens_on_one_Si": 10, "O_O_bonds": 0}, "structure_from_the_learned_potentials": {"cell_angstrom": [10.5, 10.5, 29.0], "elements": "Si Si Si O Si O Si O O O O Si Si Si Si O O Si O Si Si O O Si O Si O O Si O O Si O Si O Si Si O Si Si Si O O O O O O O O Si O O O O Si O O O O O O O O O O O O O O O O O O Hf Hf O O O O O O O O O Hf O O O O O O O O Hf O O O Hf O Hf O O Hf O Hf Hf Hf O O O Hf O O Hf Hf O O Hf O O Hf Hf O O O Hf Hf O O Hf Hf O Hf O O O O Hf Hf O O Hf O O Zr O Zr Zr Zr Zr O O O O O O O O O Zr O O O Zr O O Zr O", "tags": "101111000111011101011101101001101000010001110000010101001001000001010111211112112111222122212111221211221122222222112222112121111211212112121221111111111111111111111111", "positions_angstrom": [[3.323, 6.539, 13.432], [4.583, 10.281, 6.174], [4.486, 6.213, 10.601], [0.577, 1.702, 10.552], [8.228, 3.089, 13.242], [8.316, 3.848, 10.136], [7.96, 3.932, 8.56], [3.571, 0.845, 5.416], [2.392, 4.998, 7.678], [1.271, 3.686, 13.728], [5.705, 6.859, 9.737], [10.116, 8.744, 11.995], [2.43, 1.911, 5.933], [2.121, 1.571, 10.988], [4.494, 3.101, 10.472], [2.958, 0.691, 9.893], [4.439, 0.126, 7.777], [0.819, 5.042, 12.954], [9.932, 1.533, 7.432], [8.941, 4.944, 11.147], [9.665, 1.169, 11.142], [4.407, 6.873, 12.149], [4.771, 2.489, 8.955], [5.534, 1.607, 12.927], [4.876, 4.646, 10.712], [3.667, 1.329, 8.579], [3.107, 6.455, 9.811], [2.744, 3.464, 5.505], [8.448, 7.494, 6.731], [4.046, 8.13, 17.803], [2.152, 1.016, 12.485], [3.612, 7.319, 6.461], [1.984, 6.121, 12.635], [7.721, 10.218, 5.993], [0.664, 5.128, 5.812], [2.115, 6.365, 8.51], [6.062, 6.389, 8.2], [9.083, 2.264, 12.165], [2.249, 4.91, 6.053], [8.604, 1.15, 8.286], [9.87, 1.815, 5.829], [2.904, 3.018, 10.879], [10.471, 8.343, 10.453], [8.795, 6.308, 10.254], [9.361, 3.34, 5.491], [0.924, 1.578, 5.364], [7.606, 2.42, 8.101], [9.434, 7.773, 8.009], [8.337, 8.736, 5.691], [9.914, 7.204, 9.451], [4.711, 6.505, 7.34], [5.366, 2.13, 11.407], [7.852, 10.403, 7.605], [9.679, 10.291, 11.929], [9.651, 4.77, 6.235], [9.295, 4.494, 7.808], [0.648, 6.246, 9.098], [6.132, 10.405, 5.647], [3.072, 6.178, 5.405], [8.139, 4.647, 12.591], [4.128, 8.732, 5.875], [7.008, 7.414, 7.425], [8.808, 6.131, 5.901], [6.715, 4.896, 8.189], [2.352, 7.602, 7.471], [0.771, 8.7, 13.148], [8.712, 0.802, 5.249], [6.662, 7.301, 13.995], [2.51, 1.845, 7.56], [8.768, 0.885, 9.842], [8.953, 7.77, 12.523], [0.005, 4.798, 11.574], [8.829, 1.743, 23.677], [3.66, 6.984, 19.511], [8.214, 0.001, 19.812], [3.496, 8.013, 14.208], [7.137, 0.783, 16.443], [8.798, 3.494, 21.723], [2.195, 0.266, 15.264], [10.195, 5.133, 20.108], [1.144, 8.729, 23.751], [4.579, 8.666, 20.182], [4.705, 5.304, 20.125], [2.104, 2.661, 18.842], [4.953, 5.231, 22.207], [8.832, 8.736, 23.687], [8.796, 10.482, 21.731], [7.184, 7.326, 17.756], [6.073, 3.485, 21.911], [3.583, 1.736, 23.689], [8.801, 6.993, 21.722], [5.267, 5.606, 16.599], [0.828, 6.988, 21.922], [10.264, 4.349, 15.757], [6.02, 10.309, 18.593], [9.937, 7.129, 18.121], [3.584, 8.726, 23.677], [7.542, 6.984, 23.303], [3.864, 0.499, 17.378], [10.208, 5.24, 22.208], [0.206, 0.194, 17.057], [7.635, 5.228, 19.305], [7.537, 3.489, 23.303], [3.549, 6.965, 21.729], [0.786, 5.668, 18.463], [3.936, 10.368, 19.431], [10.209, 8.734, 22.22], [3.543, 10.488, 21.732], [3.544, 3.476, 21.723], [3.582, 5.222, 23.683], [10.209, 1.737, 22.215], [1.142, 1.737, 23.746], [1.139, 5.237, 23.741], [7.54, 10.486, 23.311], [6.882, 9.224, 17.176], [0.45, 2.459, 16.144], [0.821, 3.487, 21.925], [2.293, 10.483, 23.321], [6.393, 8.732, 23.735], [0.822, 10.484, 21.937], [8.854, 3.447, 19.457], [3.721, 3.555, 19.564], [6.388, 5.236, 23.732], [9.637, 0.411, 14.584], [8.829, 5.244, 23.674], [2.407, 2.023, 14.201], [6.14, 1.841, 17.936], [4.637, 1.712, 19.969], [9.226, 8.36, 15.43], [2.292, 6.979, 23.314], [0.435, 8.978, 18.323], [2.876, 5.223, 18.468], [4.952, 1.736, 22.213], [1.998, 10.236, 18.869], [6.39, 1.742, 23.736], [9.788, 1.691, 19.992], [9.943, 8.907, 20.092], [4.96, 8.73, 22.21], [1.892, 1.433, 17.326], [6.068, 10.486, 21.927], [4.863, 3.399, 17.896], [2.293, 3.483, 23.312], [6.074, 6.981, 21.912], [8.443, 5.467, 15.858], [9.13, 1.335, 16.13], [7.65, 3.184, 17.488], [3.476, 4.725, 16.413], [8.411, 7.182, 19.597], [8.591, 6.915, 14.301], [5.401, 8.665, 13.65], [9.966, 4.182, 17.822], [8.687, 9.763, 17.964], [1.737, 7.419, 19.219], [10.322, 5.689, 14.079], [7.356, 8.716, 20.141], [8.931, 3.072, 14.705], [6.82, 2.392, 13.513], [1.4, 5.336, 16.437], [7.319, 1.861, 19.568], [0.426, 9.427, 14.961], [1.528, 8.482, 16.478], [5.466, 9.216, 15.592], [4.304, 2.096, 13.832], [3.457, 9.186, 16.291], [2.96, 2.823, 16.066], [3.626, 5.389, 14.486], [7.026, 5.256, 17.302], [5.709, 10.487, 12.932]]}, "structure_after_r2SCAN": {"cell_angstrom": [10.5, 10.5, 29.0], "elements": "Si Si Si O Si O Si O O O O Si Si Si Si O O Si O Si Si O O Si O Si O O Si O O Si O Si O Si Si O Si Si Si O O O O O O O O Si O O O O Si O O O O O O O O O O O O O O O O O O Hf Hf O O O O O O O O O Hf O O O O O O O O Hf O O O Hf O Hf O O Hf O Hf Hf Hf O O O Hf O O Hf Hf O O Hf O O Hf Hf O O O Hf Hf O O Hf Hf O Hf O O O O Hf Hf O O Hf O O Zr O Zr Zr Zr Zr O O O O O O O O O Zr O O O Zr O O Zr O", "tags": "101111000111011101011101101001101000010001110000010101001001000001010111211112112111222122212111221211221122222222112222112121111211212112121221111111111111111111111111", "positions_angstrom": [[3.381, 6.619, 13.412], [4.583, 10.281, 6.174], [4.502, 6.221, 10.585], [0.618, 1.742, 10.506], [8.33, 3.15, 13.226], [8.341, 3.885, 10.131], [7.96, 3.932, 8.56], [3.571, 0.845, 5.416], [2.392, 4.998, 7.678], [1.442, 3.658, 13.533], [5.716, 6.872, 9.725], [10.231, 8.82, 11.968], [2.43, 1.911, 5.933], [2.148, 1.582, 10.964], [4.526, 3.112, 10.461], [2.975, 0.679, 9.887], [4.439, 0.126, 7.777], [0.893, 5.037, 12.918], [9.932, 1.533, 7.432], [8.999, 4.983, 11.121], [9.718, 1.221, 11.119], [4.454, 6.883, 12.121], [4.771, 2.489, 8.955], [5.689, 1.598, 12.867], [4.902, 4.657, 10.693], [3.667, 1.329, 8.579], [3.115, 6.449, 9.807], [2.744, 3.464, 5.505], [8.448, 7.494, 6.731], [4.439, 8.59, 17.783], [2.2, 1.005, 12.448], [3.612, 7.319, 6.461], [2.016, 6.187, 12.665], [7.721, 10.218, 5.993], [0.664, 5.128, 5.812], [2.115, 6.365, 8.51], [6.062, 6.389, 8.2], [9.196, 2.342, 12.146], [2.249, 4.91, 6.053], [8.604, 1.15, 8.286], [9.87, 1.815, 5.829], [2.945, 3.019, 10.88], [10.54, 8.403, 10.414], [8.822, 6.359, 10.259], [9.361, 3.34, 5.491], [0.924, 1.578, 5.364], [7.606, 2.42, 8.101], [9.434, 7.773, 8.009], [8.337, 8.736, 5.691], [9.941, 7.244, 9.453], [4.711, 6.505, 7.34], [5.42, 2.15, 11.378], [7.852, 10.403, 7.605], [9.756, 10.354, 11.924], [9.651, 4.77, 6.235], [9.295, 4.494, 7.808], [0.65, 6.259, 9.096], [6.132, 10.405, 5.647], [3.072, 6.178, 5.405], [8.215, 4.71, 12.579], [4.128, 8.732, 5.875], [7.008, 7.414, 7.425], [8.808, 6.131, 5.901], [6.715, 4.896, 8.189], [2.352, 7.602, 7.471], [0.896, 8.812, 13.103], [8.712, 0.802, 5.249], [6.759, 7.378, 13.982], [2.51, 1.845, 7.56], [8.787, 0.913, 9.846], [9.077, 7.828, 12.479], [0.066, 4.854, 11.531], [8.863, 2.075, 23.624], [3.837, 7.284, 19.391], [8.218, 0.37, 19.741], [3.586, 8.098, 14.154], [6.943, 1.088, 16.419], [8.833, 3.826, 21.67], [2.239, 0.407, 15.215], [10.233, 5.508, 20.075], [1.179, 9.061, 23.698], [4.592, 8.987, 20.167], [4.767, 5.595, 20.052], [2.079, 2.972, 18.778], [4.988, 5.563, 22.154], [8.867, 9.067, 23.634], [8.83, 10.814, 21.678], [7.334, 7.618, 17.628], [6.108, 3.816, 21.858], [3.618, 2.067, 23.636], [8.836, 7.325, 21.668], [5.133, 5.956, 16.774], [0.863, 7.319, 21.868], [10.135, 4.426, 15.843], [6.007, 10.743, 18.724], [10.05, 7.436, 18.08], [3.619, 9.058, 23.624], [7.577, 7.316, 23.25], [3.862, 0.753, 17.338], [10.243, 5.571, 22.155], [0.308, 0.177, 17.003], [7.639, 5.586, 19.291], [7.572, 3.821, 23.25], [3.584, 7.296, 21.676], [0.829, 5.925, 18.41], [3.988, 10.708, 19.434], [10.243, 9.066, 22.167], [3.578, 10.82, 21.679], [3.579, 3.807, 21.67], [3.617, 5.554, 23.63], [10.244, 2.068, 22.162], [1.177, 2.069, 23.692], [1.174, 5.569, 23.688], [7.575, 10.818, 23.258], [6.635, 9.469, 17.315], [0.189, 2.559, 16.45], [0.856, 3.818, 21.872], [2.328, 10.814, 23.267], [6.428, 9.064, 23.682], [0.857, 10.816, 21.884], [8.802, 3.76, 19.436], [3.681, 3.862, 19.525], [6.422, 5.567, 23.679], [9.566, 0.32, 14.664], [8.864, 5.575, 23.621], [2.577, 2.079, 14.093], [6.105, 2.178, 17.904], [4.638, 2.077, 19.947], [9.546, 8.197, 15.352], [2.327, 7.31, 23.261], [0.663, 9.182, 18.378], [2.887, 5.52, 18.45], [4.987, 2.068, 22.16], [2.046, 10.586, 18.927], [6.425, 2.074, 23.683], [9.789, 2.009, 19.92], [9.974, 9.241, 20.002], [4.995, 9.062, 22.157], [1.842, 1.657, 17.324], [6.103, 10.817, 21.873], [4.713, 3.629, 17.78], [2.327, 3.814, 23.259], [6.109, 7.313, 21.859], [8.367, 5.559, 15.793], [9.065, 1.254, 16.216], [7.56, 3.562, 17.535], [3.433, 4.875, 16.397], [8.516, 7.463, 19.519], [8.693, 6.915, 14.203], [5.507, 8.722, 13.598], [9.896, 4.55, 17.859], [8.521, 10.282, 17.798], [1.914, 7.71, 19.169], [10.373, 5.596, 14.068], [7.389, 9.012, 19.883], [8.989, 3.111, 14.697], [6.92, 2.45, 13.438], [1.371, 5.404, 16.422], [7.32, 2.22, 19.571], [0.516, 9.46, 14.957], [1.783, 8.61, 16.5], [5.542, 9.405, 15.507], [4.476, 1.991, 13.846], [3.558, 9.484, 16.199], [2.813, 2.964, 15.976], [3.718, 5.469, 14.472], [6.978, 5.599, 17.284], [5.931, 10.495, 12.814]]}, "run_times": ["melt and quench of 2 cells with the learned potential PET-MAD, 64 runs (168 atoms): 2,068 to 5,684 s each on 4 vCPUs (AMD EPYC, Intel Xeon).", "r²SCAN relaxation, 127 runs (168 atoms): 86 to 1,013 s each on 16 vCPUs (AMD EPYC, Intel Xeon).", "HSE06 single point, 4 runs (168 atoms): 453 to 601 s each on 16 vCPUs (AMD EPYC)."]}